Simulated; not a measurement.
{"formula": "Sc3Ga2", "space_group": "I4/mcm", "property": "a calculation that gave no result", "of": {"calculation": "magnetocrystalline anisotropy", "settings": {"functional": "r2SCAN", "self-consistent": false}}, "method": {"name": "magnetocrystalline anisotropy, for the crystal as relaxed in r²SCAN", "program": "dft"}, "caution": "The crystal's structure or ground state is in some doubt; see the notes after the results.", "structure": {"cell": {"a": 10.812, "c": 13.909}, "sites": [["Sc", "8g", 0, 0.5, 0.147], ["Sc", "8h", 0.1694, 0.6694, 0], ["Sc", "32m", 0.0664, 0.2037, 0.136], ["Ga", "4a", 0, 0, 0.25], ["Ga", "4c", 0, 0, 0], ["Ga", "8h", 0.3819, 0.8819, 0], ["Ga", "16l", 0.1769, 0.6769, 0.1997]], "relaxed_in": "r²SCAN", "starting_structure": "a measured one from the Crystallography Open Database"}, "ground_state": {"method": "r²SCAN", "program": "dft", "energy_above_hull_meV_per_atom": 0, "magnetic_order": "ferromagnetic", "kind_of_order_is_decided_in_this_method": false}, "notes_on_the_results": {"notes": ["The anisotropy is not settled, since the spins' response to spin–orbit coupling could not be solved.", "The remaining notes are on the crystal's structure and ground state.", "The magnetic order is undecided, since a rougher run with opposed spins, which are slight within the atomic spheres, ended near or below parallel spins and wasn't followed up. DFT often gives a metal weak moments that the real one lacks, so this one's may not be real."]}, "run_times": {"this_calculation": ["r²SCAN single point with force-theorem magnetic anisotropy, stopped by an error (40 atoms, 75 k-points, spin-polarised): 4.2 min on 16 vCPUs (AMD EPYC)."]}}